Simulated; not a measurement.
{"film": "amorphous Y₂Si₂O₇", "guest": "Zr", "method": "Plane-wave PAW DFT in our DFT code, at Γ, in fixed periodic cells with one added atom of the guest. Many starts were proposed by a learned potential, and r²SCAN found every structure here, with a cutoff of 330 eV, coarse grids and a held total spin. Energies are single points at those structures, with a free spin and the program's search for lower electronic states, in r²SCAN, r²SCAN+rVV10 and PBEsol at 570 eV, and in HSE06 and DD-PBE0 at 510 eV. (The cutoffs are smooth, and the program's warnings quote their upper ends, 10% higher.) Another method may prefer another site, spin or path than r²SCAN's. DD-PBE0 is PBE0 with 1/ε∞ of exact exchange, here 0.32. A full shell with a wide gap was tested for a magnetic state only in r²SCAN. There is no spin–orbit coupling, and no thermal or zero-point term. A cell's highest filled and lowest empty Kohn–Sham levels are given where they lie at the guest, shifted for its images, which can put them outside the gap.", "cells": "The film is modelled by 5 periodic cells, with no surface, which were chosen from 8 for a low energy and a wide gap. They were quenched from the melt, with springs to keep hot anions from pairing: 5 by the learned potential NEP89, under 1 GPa, at a median of about 9 K/ps. The learned potential PET-MAD-S 1.6 then annealed each briefly and kept whichever of 210 or more local disturbances lowered it, and r²SCAN+rVV10 relaxed it to zero stress. This record uses 2 of them.", "check_against_measurements": "We found no measured energy of solution or charge level to check these against. Ten ions' bonds in silica, two silicate glasses and As₂Se₃ were a mean of 3.7% from those in X-ray absorption, and mostly too long, which missed our mark of 3%. The measured ions have compensating charges nearby, which these lack, and six are in a glass of another composition.", "known_errors": "Cells scatter by a median 0.14 eV, and in 10 trials another seed's first search moved the stablest energy by a mean of 0.15 eV (each about 6% of a typical one), and at worst by 0.65 eV. In cells four times as large, 9 energies at charge +1 moved by a mean of 0.02 eV (about 1%), 16 at +2 by 0.10 eV (2%), and 10 at higher charges by 0.25 eV (5%), and at worst by 0.53 eV. About a tenth of charged sites have a potential that is centred away from the guest, and can be further off. VASP's r²SCAN, at the same structures, differed from 21 energies of solution by a mean of 0.04 eV (1.5%). A search twice as hard found a site over 0.1 eV lower for 16 of 81 charges, and ended that much higher for 3. Real films have rarer and deeper sites, and other defects, than a few small cells do, and their density may differ.", "film_alone": {"atoms_in_a_cell": {"O": 70, "Si": 20, "Y": 20}, "density_g_per_cm3": 4.04, "r²SCAN_permittivity_at_Γ_as_a_median_of_three_cells": {"static": 10.99, "optical": 3.09}, "gap_at_Γ_eV": {"r²SCAN": 4.9, "r²SCAN+rVV10": 4.79, "PBEsol": 4.26, "HSE06": 6.02, "DD-PBE0": 7.46}}, "definitions": "An energy of solution is that of moving one atom from its own crystal (hcp Zr, relaxed in each semilocal method on a dense mesh), or from the vacuum, to the lowest site found in a cell. Any electrons go to or from the middle of that method's gap. A real contact sets another Fermi level, and each eV higher adds the charge × 1 eV, so a negative energy needn't mean that the metal dissolves. A charge is the whole cell's, and needn't be the guest's oxidation state. Its images are corrected by Kumagai and Oba's scheme. Charges from 0 to +4 were tried. A learned potential relaxed over 100 starts in a cell, in its voids and its bonds, and at each charge r²SCAN relaxed the lowest few and some others. In cell 1 r²SCAN also started from low sites found there for W and Mo. The guest replaces no atom, so a slow reaction with the film could end lower. A charge has values only if r²SCAN leaves no loose electron, hole or spin in the film in at least half of the cells, though the film's own bonds may take up or give a pair of electrons. A level under 0 or over the gap lies in a band. Two of the film's atoms count as bonded up to 0.33 Å over their covalent radii's sum, unless both are Si, Ge, B or P and they share two or more N, O or C neighbours. A bond is listed as broken or made only if their distance also changes by over 0.5 Å, and a metal's contacts with metals, Si or Ge aren't listed.", "stablest_charge_at_mid-gap": {"r²SCAN": "+4", "r²SCAN+rVV10": "+4", "PBEsol": "+4", "HSE06": "+4", "DD-PBE0": "+4"}, "its_mean_energy_of_solution_eV": {"from_its_crystal": {"r²SCAN": -3.66, "r²SCAN+rVV10": -4.0, "PBEsol": -3.37}, "from_the_free_atom": {"r²SCAN": -9.33, "r²SCAN+rVV10": -9.96, "PBEsol": -10.16, "HSE06": -10.32, "DD-PBE0": -10.83}}, "references'_moments_μB": {"the_free_atom": 4.0}, "mean_charge_levels_over_the_valence_edge_eV": {"r²SCAN": {"+4/+3": 3.08, "+3/+2": 3.52, "+2/+1": 3.71, "+1/0": 3.99}, "r²SCAN+rVV10": {"+4/+3": 3.05, "+3/+2": 3.49, "+2/+1": 3.7, "+1/0": 3.96}, "PBEsol": {"+4/+3": 2.91, "+3/+2": 3.0, "+2/0": 3.31}, "HSE06": {"+4/+3": 4.01, "+3/+2": 4.32, "+2/+1": 4.57, "+1/0": 4.84}, "DD-PBE0": {"+4/+3": 4.86, "+3/+2": 5.15, "+2/+1": 5.43, "+1/0": 5.77}}, "methods_agree_on": {"the_stablest_charge": true, "the_sign_from_its_crystal": true, "the_sign_from_the_free_atom": true}, "by_charge": {"0": {"mean_from_its_crystal_eV": {"r²SCAN": 0.85, "r²SCAN+rVV10": 0.62, "PBEsol": 0.63}, "mean_from_the_free_atom_eV": {"r²SCAN": -4.82, "r²SCAN+rVV10": -5.34, "PBEsol": -6.16, "HSE06": -4.61, "DD-PBE0": -4.54}, "r²SCAN_lowest_sites": {"cell 1": {"from_its_crystal_eV": 1.1, "film's_bonds_changed": {"broken": {"Y–O": 4, "Si–O": 2}, "made": {"Y–O": 5}}, "neighbours_Å": "O 1.94, O 2.18, O 2.21, O 2.26, Si 2.81", "guest's_Bader_charge_e": 2.26, "cell's_moment_μB": 0, "highest_filled_level": {"over_the_film's_valence_edge_eV": 1.63, "share_on_the_guest": 0.13}, "lowest_empty_level": {"over_the_film's_valence_edge_eV": 4.08, "share_on_the_guest": 0.46}, "atoms_within_3.6_Å_of_the_guest_xyz": "O 1.87 -0.52 -0.14; O -2.12 0.44 -0.28; O -0.09 2.16 0.41; O 0.07 0.49 -2.21; Si 1.13 1.90 1.50; Si -0.61 -2.33 1.44; Si -2.97 0.81 1.05; O -2.63 -0.33 2.11; O -0.17 -1.72 2.93; Si 1.03 1.70 -2.77; Y 2.39 -0.98 -2.26; O 0.71 -2.28 -2.57; Y -2.42 1.06 -2.42"}, "cell 2": {"from_its_crystal_eV": 0.61, "film's_bonds_changed": {"broken": {"Y–O": 9, "Si–O": 4}, "made": {"Y–O": 12, "Si–O": 3, "Si–Si": 1}}, "neighbours_Å": "O 1.96, O 1.98, O 2.05, O 2.21, O 2.58, Si 2.67", "cell's_moment_μB": 0, "highest_filled_level": {"over_the_film's_valence_edge_eV": 1.76, "share_on_the_guest": 0.17}, "atoms_within_3.6_Å_of_the_guest_xyz": "O -0.12 0.68 -1.84; O -1.81 0.64 0.49; O 2.01 -0.23 0.35; O 0.41 0.52 2.11; O -1.54 -2.07 0.21; Si 0.82 2.52 0.31; Si 2.24 0.43 1.96; O 0.83 -3.03 -0.04; O -0.45 -2.39 -2.14; O 2.16 2.12 1.28; Si -0.67 -3.19 -0.70; Y -1.60 1.75 2.35; O -2.48 -0.67 -2.38; Y -3.55 -0.41 -0.28"}}}, "+1": {"mean_from_its_crystal_eV": {"r²SCAN": -0.69, "r²SCAN+rVV10": -0.95, "PBEsol": -0.47}, "mean_from_the_free_atom_eV": {"r²SCAN": -6.36, "r²SCAN+rVV10": -6.91, "PBEsol": -7.26, "HSE06": -6.44, "DD-PBE0": -6.58}, "r²SCAN_lowest_sites": {"cell 1": {"from_its_crystal_eV": -0.69, "charge_correction_in_that_eV": 0.18, "film's_bonds_changed": {"broken": {"Y–O": 9, "Si–O": 1}, "made": {"Y–O": 5, "Si–O": 1}}, "neighbours_Å": "O 2.05, O 2.08, O 2.21, O 2.24, O 2.31", "guest's_Bader_charge_e": 1.8, "cell's_moment_μB": 1.0, "guest's_Hirshfeld_moment_μB": 0.96, "highest_filled_level": {"over_the_film's_valence_edge_eV": 3.5, "share_on_the_guest": 0.43}, "atoms_within_3.6_Å_of_the_guest_xyz": "O -0.79 -0.84 1.69; O 1.95 0.48 -0.54; O 0.99 -1.86 -0.66; O -0.08 2.24 0.07; O -0.18 0.60 -2.22; O -2.64 1.57 0.31; Si -1.61 2.71 -0.19; Y 2.97 -1.25 0.52; Y -1.58 -2.87 0.72; Y 0.86 -0.18 3.31; Y 2.22 -0.45 -2.59; Y 2.09 2.64 -0.79; Si 0.50 -2.95 -1.77; O 2.73 0.35 2.14; Y -2.63 0.46 2.25; O -0.72 1.35 3.14; Si -0.94 1.86 -2.89"}, "cell 2": {"from_its_crystal_eV": -0.69, "charge_correction_in_that_eV": 0.12, "film's_bonds_changed": {"broken": {"Y–O": 9, "Si–O": 2}, "made": {"Y–O": 13, "Si–O": 1}}, "neighbours_Å": "O 2.09, O 2.14, O 2.19, O 2.26, O 2.33, O 2.46, O 2.67", "guest's_Bader_charge_e": 2.22, "cell's_moment_μB": 1.0, "guest's_Hirshfeld_moment_μB": 0.63, "highest_filled_level": {"over_the_film's_valence_edge_eV": 3.33, "share_on_the_guest": 0.56}, "atoms_within_3.6_Å_of_the_guest_xyz": "O 0.83 0.80 1.74; O -1.58 -0.45 1.37; O 0.54 1.27 -1.69; O 1.20 -1.52 1.17; O -1.49 -1.11 -1.40; O 1.06 -1.46 -1.68; O -1.22 2.37 -0.19; Si -0.33 -2.31 -1.46; Si 0.19 2.73 -1.03; Si 1.72 -0.46 2.39; Y -0.81 -2.45 2.03; O 1.21 3.05 0.20; O -0.21 -3.31 -0.18"}}}, "+2": {"mean_from_its_crystal_eV": {"r²SCAN": -1.96, "r²SCAN+rVV10": -2.25, "PBEsol": -1.73}, "mean_from_the_free_atom_eV": {"r²SCAN": -7.62, "r²SCAN+rVV10": -8.21, "PBEsol": -8.52, "HSE06": -8.0, "DD-PBE0": -8.28}, "r²SCAN_lowest_sites": {"cell 1": {"from_its_crystal_eV": -2.16, "charge_correction_in_that_eV": 0.71, "film's_bonds_changed": {"broken": {"Y–O": 9, "Si–O": 1}, "made": {"Y–O": 6, "Si–O": 1}}, "neighbours_Å": "O 2.03, O 2.04, O 2.16, O 2.22, O 2.24, O 2.84", "guest's_Bader_charge_e": 2.17, "cell's_moment_μB": 0.0, "guest's_Hirshfeld_moment_μB": 0.59, "atoms_within_3.6_Å_of_the_guest_xyz": "O 1.95 0.29 -0.48; O -0.57 -0.81 1.79; O -0.30 0.57 -2.06; O 0.91 -2.01 -0.19; O 0.01 2.24 0.12; O -2.45 1.39 0.36; Si -1.54 2.66 -0.09; O 2.53 0.16 2.21; Y -1.40 -2.94 0.85; Si 0.63 -2.99 -1.48; Y 2.17 2.57 -0.63; Y 3.09 -1.42 0.65; Si -0.98 1.85 -2.78; Y -2.54 0.40 2.37; O 0.79 -2.05 -2.80"}, "cell 2": {"from_its_crystal_eV": -1.75, "charge_correction_in_that_eV": 0.54, "film's_bonds_changed": {"broken": {"Y–O": 9, "Si–O": 2}, "made": {"Y–O": 14, "Si–O": 1}}, "neighbours_Å": "O 2.04, O 2.07, O 2.11, O 2.15, O 2.24, O 2.40, O 2.69", "guest's_Bader_charge_e": 2.67, "cell's_moment_μB": 0, "lowest_empty_level": {"over_the_film's_valence_edge_eV": 3.56, "share_on_the_guest": 0.59}, "atoms_within_3.6_Å_of_the_guest_xyz": "O 0.80 0.89 1.65; O -1.53 -0.44 1.32; O 0.57 1.31 -1.56; O 1.14 -1.43 1.14; O -1.43 -1.09 -1.33; O 1.04 -1.46 -1.60; O -1.21 2.39 -0.14; Si -0.34 -2.34 -1.49; Si 1.68 -0.38 2.38; Si 0.18 2.80 -0.98; O -0.25 -3.22 -0.14; Y -0.88 -2.43 2.15; O 1.20 3.16 0.24"}}}, "+3": {"mean_from_its_crystal_eV": {"r²SCAN": -3.03, "r²SCAN+rVV10": -3.35, "PBEsol": -2.59}, "mean_from_the_free_atom_eV": {"r²SCAN": -8.7, "r²SCAN+rVV10": -9.31, "PBEsol": -9.38, "HSE06": -9.31, "DD-PBE0": -9.7}, "r²SCAN_lowest_sites": {"cell 1": {"from_its_crystal_eV": -3.26, "charge_correction_in_that_eV": 1.35, "film's_bonds_changed": {"broken": {"Y–O": 9, "Si–O": 1}, "made": {"Y–O": 5, "Si–O": 1}}, "neighbours_Å": "O 2.04, O 2.04, O 2.18, O 2.24, O 2.24, O 2.73", "guest's_Bader_charge_e": 2.18, "cell's_moment_μB": 1.0, "guest's_Hirshfeld_moment_μB": 0.59, "highest_filled_level": {"over_the_film's_valence_edge_eV": 2.71, "share_on_the_guest": 0.54}, "atoms_within_3.6_Å_of_the_guest_xyz": "O 1.95 0.30 -0.49; O -0.52 -0.83 1.79; O -0.37 0.54 -2.08; O 0.95 -2.01 -0.26; O 0.08 2.24 0.08; O -2.34 1.34 0.38; Si -1.49 2.64 -0.09; Y -1.37 -2.96 0.87; O 2.57 0.14 2.21; Si 0.63 -3.02 -1.51; Y 2.25 2.52 -0.67; Y -2.49 0.37 2.39; Y 3.11 -1.44 0.66; Si -1.04 1.82 -2.80; Y 2.47 -0.57 -2.50"}, "cell 2": {"from_its_crystal_eV": -2.79, "charge_correction_in_that_eV": 0.6, "film's_bonds_changed": {"broken": {"Y–O": 49, "Si–O": 2}, "made": {"Y–O": 48, "Si–O": 3}}, "neighbours_Å": "O 1.98, O 2.02, O 2.06, O 2.24, O 2.48, O 2.53", "guest's_Bader_charge_e": 2.3, "cell's_moment_μB": 1.0, "guest's_Hirshfeld_moment_μB": 0.34, "highest_filled_level": {"over_the_film's_valence_edge_eV": 2.0, "share_on_the_guest": 0.27}, "atoms_within_3.6_Å_of_the_guest_xyz": "O -0.47 -1.82 0.60; O -1.60 1.11 0.50; O 1.06 0.47 -1.70; O 2.05 0.10 0.90; O -1.57 -0.80 -1.74; O 1.39 -1.93 -0.85; Si 1.95 -0.91 -1.97; Si 0.12 -3.12 -0.32; Y 1.38 0.70 3.15; O 1.29 3.22 -0.61; Y -1.11 2.82 1.93"}}}, "+4": {"mean_from_its_crystal_eV": {"r²SCAN": -3.66, "r²SCAN+rVV10": -4.0, "PBEsol": -3.37}, "mean_from_the_free_atom_eV": {"r²SCAN": -9.33, "r²SCAN+rVV10": -9.96, "PBEsol": -10.16, "HSE06": -10.32, "DD-PBE0": -10.83}, "r²SCAN_lowest_sites": {"cell 1": {"from_its_crystal_eV": -3.74, "charge_correction_in_that_eV": 2.37, "film's_bonds_changed": {"broken": {"Y–O": 9, "Si–O": 1}, "made": {"Y–O": 5, "Si–O": 1}}, "neighbours_Å": "O 1.96, O 2.03, O 2.11, O 2.19, O 2.20, O 2.41", "guest's_Bader_charge_e": 2.64, "cell's_moment_μB": 0, "lowest_empty_level": {"over_the_film's_valence_edge_eV": 3.18, "share_on_the_guest": 0.55}, "atoms_within_3.6_Å_of_the_guest_xyz": "O 1.90 0.31 -0.37; O -0.54 -1.00 1.68; O -0.43 0.36 -2.03; O 0.91 -1.93 -0.49; O 0.12 2.20 0.06; O -2.12 1.08 0.35; Si -1.48 2.52 -0.08; O 2.53 0.06 2.22; Si -1.09 1.67 -2.77; Y 2.29 -0.73 -2.44; Y 2.27 2.49 -0.70; Y -2.51 0.24 2.41; Si 0.50 -3.11 -1.56; Y 3.09 -1.55 0.70; O -0.64 1.14 3.29"}, "cell 2": {"from_its_crystal_eV": -3.58, "charge_correction_in_that_eV": 1.41, "film's_bonds_changed": {"broken": {"Y–O": 48, "Si–O": 2}, "made": {"Y–O": 45, "Si–O": 3}}, "neighbours_Å": "O 1.98, O 2.01, O 2.04, O 2.07, O 2.20, O 2.33", "guest's_Bader_charge_e": 2.68, "cell's_moment_μB": 0, "atoms_within_3.6_Å_of_the_guest_xyz": "O -0.44 -1.76 0.79; O -1.33 1.16 0.97; O 1.14 0.54 -1.59; O 1.61 0.60 1.17; O -1.59 -0.51 -1.43; O 1.39 -1.76 -0.64; Si 1.99 -0.87 -1.87; Si 0.14 -3.06 -0.13; Y -3.33 0.24 0.40; Si 3.16 1.16 0.90"}}}}, "doubts": ["Some of these results are doubtful; see the notes after them."], "notes_on_the_results": {"doubts": ["At charge +1 in cell 1, in r²SCAN, r²SCAN+rVV10, PBEsol, HSE06 and DD-PBE0, an electron lies in the film, away from the guest.", "At charge +1 in cell 1, the program questions the state or energy in r²SCAN, r²SCAN+rVV10 and PBEsol (unconfirmed_state).", "At charge +2 in cell 1, in r²SCAN, r²SCAN+rVV10, PBEsol, HSE06 and DD-PBE0, an electron lies in the film, away from the guest.", "At charge +2 in cell 1, the state in r²SCAN, r²SCAN+rVV10, PBEsol, HSE06 and DD-PBE0 has a moment of about 0 μB, but the structure was found with 2."]}, "run_times": ["the guest's starting places, by geometry alone, 2 runs: 12 to 13 s each on 4 vCPUs (AMD EPYC 9755).", "relaxations with a learned potential, and not DFT, 20 runs (111 atoms): 4 to 32 s each on one shared H100.", "relaxations at each charge, in r²SCAN at the searches' cutoff, in our DFT code, 2 runs (111 atoms): 148 to 158 s each on one H100.", "relaxations at each charge, in r²SCAN at the searches' cutoff, in our DFT code, 6 runs (111 atoms): 226 to 1,994 s each on 4 vCPUs (AMD EPYC 9755).", "relaxations of the film with the guest taken out, in r²SCAN at the searches' cutoff, in our DFT code, 6 runs (110 atoms): 183 to 1,084 s each on 4 vCPUs (AMD EPYC 9755).", "single points in r²SCAN, with the search for lower states, in our DFT code, 6 runs (110 atoms): 92 to 395 s each on 8 vCPUs (AMD EPYC 9755).", "single points in r²SCAN, then r²SCAN+rVV10, then PBEsol, with the search for lower states, in our DFT code, 12 runs (110 to 111 atoms): 129 to 815 s each on 8 vCPUs (AMD EPYC 9755, Intel Xeon).", "single points in HSE06, then DD-PBE0, with the search for lower states, in our DFT code, 2 runs (110 atoms): 15 to 20 s each on one H200.", "single points in HSE06, then DD-PBE0, with the search for lower states, in our DFT code, 10 runs (111 atoms): 16 to 56 s each on one H100.", "the free atom in r²SCAN, in our DFT code (1 atoms): 1,480 s on 8 vCPUs (AMD EPYC 9755).", "the free atom in r²SCAN+rVV10, in our DFT code (1 atoms): 1,393 s on 8 vCPUs (AMD EPYC 9755).", "the free atom in PBEsol, in our DFT code (1 atoms): 1,204 s on 8 vCPUs (AMD EPYC 9755).", "the free atom in HSE06, in our DFT code (1 atoms): 2,988 s on 8 vCPUs (AMD EPYC 9755).", "the free atom in DD-PBE0, in our DFT code (1 atoms): 1,282 s on 8 vCPUs (AMD EPYC 9755).", "the guest's own crystal, relaxed in r²SCAN, in our DFT code (2 atoms): 22 s on 8 vCPUs (AMD EPYC 9755).", "the guest's own crystal, relaxed in r²SCAN+rVV10, in our DFT code (2 atoms): 23 s on 8 vCPUs (AMD EPYC 9755).", "the guest's own crystal, relaxed in PBEsol, in our DFT code (2 atoms): 19 s on 8 vCPUs (AMD EPYC 9755)."]}